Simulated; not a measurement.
{"formula": "In3Ga", "space_group": "Imm2", "property": "plasma frequency and Fermi velocity", "method": {"name": "r²SCAN", "program": "The DFT code and BoltzTraP2 26.3.1", "known_error": "In our tests on 28 metals, its plasma frequencies missed the measured ones by 13% in the median and were mostly too high, most of all in the magnets Fe and FeSn, at 1.7 and 2.6 times the measured."}, "notes": ["BoltzTraP2 interpolated the bands from 2349 irreducible k-points. The sums over the Fermi surface are at 300 K, without spin–orbit coupling. The plasma frequency is Drude's, unscreened. All electrons are taken to have one mean free path λ, which isn't calculated. Correlations that make electrons heavier are left out."], "caution": "The crystal's structure or ground state is in some doubt; see the notes after the results.", "structure": {"cell": {"a": 3.385, "b": 10.252, "c": 5.684}, "sites": [["In", "2a", 0, 0, 0], ["In", "4d", 0, 0.2222, 0.3934], ["Ga", "2b", 0, 0.5, 0.0676]], "relaxed_in": "r²SCAN", "starting_structure": "a calculated one from the Alexandria database"}, "values": {"plasma_frequency_eV": 9.24, "rms_fermi_velocity_1e5_m_per_s": 13.6, "resistivity_times_mean_free_path_1e-16_ohm_m2": 8.07, "lowest_plasma_frequency_eV": 8.7, "highest_plasma_frequency_eV": 9.98, "resistivity_times_mean_free_path_along_best_axis_1e-16_ohm_m2": 7.03, "resistivity_times_mean_free_path_along_worst_axis_1e-16_ohm_m2": 9.09}, "ground_state": {"method": "r²SCAN", "program": "dft", "energy_above_hull_meV_per_atom": 86, "magnetic_order": "none"}, "notes_on_the_results": {"notes": ["The plasma frequency is 9.98 eV along b, 8.97 along a and 8.70 along c, with a root mean square of 9.24. On their own k-mesh, these sums have 0.44 states per eV and atom at the Fermi level.", "The resistivity times λ is 7.03 × 10⁻¹⁶ Ω m² along b, 8.36 along a and 9.09 along c, with a harmonic mean of 8.07.", "The remaining notes are on the crystal's structure and ground state.", "Started from a learned potential's guess instead, DFT relaxes the crystal into another form, with space group Immm and 25.15 Å³ per atom, which is 11 meV per atom lower.", "Another structure of this formula, one built by analogy with a form of TlIn₃, in space group P4/mmm, lies 11 meV per atom below the crystal."]}, "run_times": {"this_property": ["r²SCAN single point with band energies, 5 runs (4 atoms, 480 k-points): from 21 s (bands at 135 k-points) to 32 s (bands at 320 k-points) on 4 vCPUs (Intel Xeon), summing to 2.2 min.", "r²SCAN single point with band energies, 2 runs (4 atoms, 480 k-points): 6 s (bands at 903 k-points) and 49 s (bands at 2,349 k-points) on 16 vCPUs.", "BoltzTraP2, band interpolation and Boltzmann transport, 4 runs (4 atoms): from 9 s (6 bands, 372 irreducible k-points) to 30 s (5 bands, 2,349 irreducible k-points) on 4 vCPUs (AMD EPYC), summing to 59 s.", "Together these used 28 vCPU-minutes."]}}